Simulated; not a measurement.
{"formula": "Y6ZnSb2", "space_group": "P-62m", "property": "a calculation that gave no result", "of": {"calculation": "magnetocrystalline anisotropy", "settings": {"functional": "r2SCAN", "self-consistent": false}}, "method": {"name": "magnetocrystalline anisotropy, for the crystal as relaxed in r²SCAN+rVV10", "program": "dft"}, "notes": ["The remaining notes are on the crystal's structure and ground state.", "r²SCAN+rVV10 can give a metal moments that are too large, or that the real one lacks, and can choose the wrong order."], "structure": {"cell": {"a": 8.203, "c": 4.271}, "sites": [["Y", "3f", 0.4104, 0, 0], ["Y", "3g", 0.7572, 0, 0.5], ["Zn", "1a", 0, 0, 0], ["Sb", "2d", "1/3", "2/3", 0.5]], "relaxed_in": "r²SCAN+rVV10", "starting_structure": "a calculated one from the Alexandria database"}, "ground_state": {"method": "r²SCAN+rVV10", "program": "dft", "energy_above_hull_meV_per_atom": 0, "magnetic_order": "ferromagnetic"}, "notes_on_the_results": {"notes": ["The anisotropy is not settled, since the spins' response to spin–orbit coupling could not be solved."]}, "run_times": {"this_calculation": ["r²SCAN single point with force-theorem magnetic anisotropy, stopped by an error (9 atoms, 225 k-points, spin-polarised): 59 s on 16 vCPUs (AMD EPYC)."]}}